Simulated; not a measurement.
{"formula": "C12H12Ag2N8Zn", "space_group": "P-42_1c", "property": "phonon spectrum", "method": {"name": "harmonic phonons by finite displacements in r²SCAN+rVV10", "program": "The DFT code for the forces and phonopy 4.13 for the interpolation, with our own scripts for the force constants and sums", "known_error": "In our tests of r²SCAN on insulators without moments, the highest optical frequency at Γ, without any longitudinal shift, was typically 1.3% from the measured one (91 crystals) and the entropy at 298 K 1.2% (62), with nine in ten within about 6 and 4%, but one soft polar mode was 30% too low."}, "notes": ["The force constants are from frozen waves at 6 distinct wavevectors, on a superlattice that is at least 11 Å across.", "The LO–TO splitting is from Born charges and ε∞ found by perturbation theory with r²SCAN.", "The optical frequencies at Γ are without the shift of the longitudinal modes.", "The sums over the modes are given whether or not the crystal survives to each temperature, and leave out anharmonicity and thermal expansion.", "An instability between the calculated wavevectors could be missed, as could a weak one to a uniform strain.", "The Debye temperature is that of a Debye spectrum with the same mean frequency, and can lie far from the usual one, which rests on the sound waves.", "The dispersion's lines are in the reciprocal axes of the conventional cell, and run from Γ up to the wave that doubles the primitive cell. A point with * is interpolated, which is least sure for the lowest branches, and can make a real mode imaginary. At ζ = 0 the longitudinal modes have their shift for that direction. Only the lowest and the highest modes are listed, and … stands for the rest.", "The remaining notes are on the crystal's structure and ground state.", "The gap in r²SCAN+rVV10 is typically 20 to 30% too narrow, by our tests."], "caution": "The crystal's structure or ground state is in some doubt; see the notes after the results.", "structure": {"cell": {"a": 11.285, "c": 5.966}, "sites": [["Ag", "4d", 0, 0.5, 0.1448], ["Zn", "2a", 0, 0, 0], ["C", "8e", 0.0163, 0.245, 0.8123], ["C", "8e", 0.1258, 0.8533, 0.656], ["C", "8e", 0.1218, 0.7427, 0.5613], ["N", "8e", -0.0381, 0.1397, 0.8149], ["N", "8e", 0.0311, 0.6807, 0.6614], ["H", "8e", 0.0724, 0.183, 0.3795], ["H", "8e", 0.091, 0.267, 0.9178], ["H", "8e", 0.1757, 0.7045, 0.4308]], "relaxed_in": "r²SCAN+rVV10", "starting_structure": "a measured one from the Crystallography Open Database"}, "values": {"has_imaginary_modes": false, "highest_frequency_cm-1": 3262, "optical_frequencies_at_gamma_cm-1": [37, 37, 46, 46, 52, 56, 56, 70, 79, 88, 89, 89, 89, 96, 100, 102, 102, 103, 106, 108, 108, 125, 137, 142, 142, 143, 147, 147, 159, 159, 161, 164, 174, 175, 176, 176, 180, 180, 180, 185, 195, 198, 211, 221, 221, 223, 227, 227, 231, 249, 250, 254, 254, 259, 259, 282, 292, 301, 309, 341, 341, 343, 343, 658, 658, 659, 659, 662, 662, 663, 663, 679, 679, 679, 681, 683, 683, 684, 684, 776, 776, 776, 778, 782, 787, 787, 794, 817, 817, 817, 819, 822, 825, 825, 830, 858, 859, 859, 861, 865, 867, 867, 869, 967, 967, 968, 968, 969, 969, 972, 972, 987, 988, 989, 989, 990, 993, 993, 993, 1099, 1102, 1102, 1105, 1108, 1109, 1109, 1119, 1119, 1120, 1123, 1125, 1126, 1127, 1127, 1128, 1200, 1201, 1204, 1204, 1204, 1205, 1205, 1205, 1253, 1253, 1255, 1255, 1256, 1256, 1257, 1260, 1304, 1304, 1304, 1305, 1306, 1306, 1306, 1308, 1335, 1336, 1336, 1336, 1337, 1337, 1339, 1340, 1493, 1493, 1493, 1497, 1499, 1499, 1500, 1503, 1509, 1509, 1511, 1511, 1512, 1512, 1513, 1514, 3217, 3217, 3217, 3217, 3218, 3218, 3218, 3218, 3236, 3236, 3236, 3236, 3236, 3236, 3236, 3236, 3260, 3260, 3260, 3260, 3261, 3261, 3261, 3261], "highest_longitudinal_frequency_at_gamma_cm-1": 3262, "frequencies_at_zone_boundary_cm-1": {"X": [24, 24, 30, 30, 40, 40, 49, 49, 61, 61, 81, 81, 89, 89, 92, 92, 102, 102, 104, 104, 105, 105, 115, 115, 128, 128, 135, 135, 144, 144, 148, 148, 159, 159, 163, 163, 171, 171, 178, 178, 191, 191, 198, 198, 212, 212, 215, 215, 217, 217, 228, 228, 244, 244, 248, 248, 255, 255, 296, 296, 314, 314, 339, 339, 343, 343, 658, 658, 658, 658, 662, 662, 663, 663, 679, 679, 682, 682, 682, 682, 683, 683, 776, 776, 777, 777, 785, 785, 790, 790, 817, 817, 820, 820, 822, 822, 828, 828, 859, 859, 860, 860, 866, 866, 869, 869, 967, 967, 968, 968, 969, 969, 971, 971, 987, 987, 989, 989, 991, 991, 993, 993, 1101, 1101, 1104, 1104, 1109, 1109, 1115, 1115, 1122, 1122, 1123, 1123, 1126, 1126, 1128, 1128, 1201, 1201, 1202, 1202, 1205, 1205, 1206, 1206, 1253, 1253, 1255, 1255, 1255, 1255, 1259, 1259, 1304, 1304, 1305, 1305, 1305, 1305, 1307, 1307, 1336, 1336, 1337, 1337, 1337, 1337, 1340, 1340, 1494, 1494, 1495, 1495, 1500, 1500, 1502, 1502, 1510, 1510, 1511, 1511, 1512, 1512, 1514, 1514, 3217, 3217, 3217, 3217, 3218, 3218, 3218, 3218, 3236, 3236, 3236, 3236, 3236, 3236, 3236, 3236, 3260, 3260, 3260, 3260, 3261, 3261, 3261, 3261], "M": [29, 29, 36, 36, 44, 44, 53, 53, 71, 71, 80, 80, 88, 88, 90, 90, 101, 101, 110, 110, 110, 110, 118, 118, 132, 132, 132, 132, 133, 133, 149, 149, 151, 151, 161, 161, 169, 169, 184, 184, 195, 195, 198, 198, 207, 207, 211, 211, 224, 224, 227, 227, 239, 239, 242, 242, 250, 250, 307, 307, 318, 318, 337, 337, 342, 342, 658, 658, 659, 659, 662, 662, 663, 663, 680, 680, 681, 681, 683, 683, 683, 683, 776, 776, 777, 777, 786, 786, 788, 788, 818, 818, 821, 821, 825, 825, 825, 825, 859, 859, 860, 860, 867, 867, 868, 868, 968, 968, 969, 969, 969, 969, 971, 971, 987, 987, 989, 989, 991, 991, 993, 993, 1101, 1101, 1102, 1102, 1113, 1113, 1114, 1114, 1121, 1121, 1125, 1125, 1126, 1126, 1127, 1127, 1202, 1202, 1202, 1202, 1203, 1203, 1206, 1206, 1254, 1254, 1255, 1255, 1256, 1256, 1258, 1258, 1304, 1304, 1304, 1304, 1305, 1305, 1308, 1308, 1336, 1336, 1337, 1337, 1337, 1337, 1340, 1340, 1494, 1494, 1495, 1495, 1498, 1498, 1503, 1503, 1511, 1511, 1511, 1511, 1511, 1511, 1514, 1514, 3217, 3217, 3217, 3217, 3218, 3218, 3218, 3218, 3236, 3236, 3236, 3236, 3236, 3236, 3236, 3236, 3260, 3260, 3260, 3260, 3261, 3261, 3261, 3261], "A": [38, 38, 49, 49, 59, 59, 61, 61, 61, 61, 79, 79, 86, 86, 88, 88, 88, 88, 105, 105, 121, 121, 121, 121, 132, 132, 145, 145, 145, 145, 146, 146, 154, 154, 155, 155, 155, 155, 178, 178, 199, 199, 205, 205, 209, 209, 209, 209, 221, 221, 226, 226, 239, 239, 239, 239, 257, 257, 310, 310, 310, 310, 336, 336, 342, 342, 660, 660, 660, 660, 661, 661, 662, 662, 681, 681, 682, 682, 682, 682, 684, 684, 782, 782, 782, 782, 782, 782, 783, 783, 821, 821, 822, 822, 822, 822, 823, 823, 862, 862, 864, 864, 864, 864, 866, 866, 968, 968, 968, 968, 968, 968, 970, 970, 989, 989, 989, 989, 990, 990, 993, 993, 1106, 1106, 1107, 1107, 1107, 1107, 1110, 1110, 1121, 1121, 1123, 1123, 1123, 1123, 1130, 1130, 1202, 1202, 1202, 1202, 1202, 1202, 1207, 1207, 1255, 1255, 1255, 1255, 1255, 1255, 1256, 1256, 1305, 1305, 1305, 1305, 1305, 1305, 1307, 1307, 1335, 1335, 1337, 1337, 1337, 1337, 1340, 1340, 1495, 1495, 1495, 1495, 1496, 1496, 1499, 1499, 1511, 1511, 1511, 1511, 1512, 1512, 1516, 1516, 3217, 3217, 3217, 3217, 3217, 3217, 3218, 3218, 3236, 3236, 3236, 3236, 3236, 3236, 3236, 3236, 3261, 3261, 3261, 3261, 3261, 3261, 3261, 3261], "Z": [39, 39, 42, 42, 49, 49, 50, 50, 64, 64, 80, 80, 82, 82, 83, 83, 93, 93, 94, 94, 110, 110, 121, 121, 123, 123, 136, 136, 152, 152, 152, 152, 158, 158, 162, 162, 170, 170, 180, 180, 187, 187, 189, 189, 213, 213, 222, 222, 225, 225, 232, 232, 252, 252, 252, 252, 254, 254, 286, 286, 306, 306, 342, 342, 342, 342, 660, 660, 660, 660, 660, 660, 662, 662, 680, 680, 681, 681, 683, 683, 685, 685, 779, 779, 780, 780, 785, 785, 786, 786, 817, 817, 818, 818, 825, 825, 828, 828, 862, 862, 864, 864, 864, 864, 866, 866, 967, 967, 967, 967, 969, 969, 970, 970, 988, 988, 991, 991, 991, 991, 991, 991, 1105, 1105, 1106, 1106, 1108, 1108, 1110, 1110, 1120, 1120, 1121, 1121, 1125, 1125, 1131, 1131, 1200, 1200, 1204, 1204, 1205, 1205, 1205, 1205, 1255, 1255, 1255, 1255, 1256, 1256, 1256, 1256, 1305, 1305, 1305, 1305, 1305, 1305, 1307, 1307, 1335, 1335, 1337, 1337, 1337, 1337, 1340, 1340, 1495, 1495, 1496, 1496, 1496, 1496, 1498, 1498, 1511, 1511, 1511, 1511, 1511, 1511, 1516, 1516, 3217, 3217, 3217, 3217, 3217, 3217, 3218, 3218, 3236, 3236, 3236, 3236, 3236, 3236, 3236, 3236, 3260, 3260, 3260, 3260, 3261, 3261, 3261, 3261], "R": [42, 42, 44, 44, 48, 48, 57, 57, 65, 65, 77, 77, 81, 81, 89, 89, 97, 97, 99, 99, 114, 114, 117, 117, 124, 124, 142, 142, 145, 145, 150, 150, 156, 156, 162, 162, 169, 169, 180, 180, 184, 184, 203, 203, 207, 207, 218, 218, 224, 224, 228, 228, 241, 241, 251, 251, 253, 253, 297, 297, 310, 310, 340, 340, 342, 342, 660, 660, 660, 660, 661, 661, 662, 662, 680, 680, 681, 681, 682, 682, 685, 685, 779, 779, 782, 782, 782, 782, 786, 786, 818, 818, 821, 821, 823, 823, 826, 826, 862, 862, 864, 864, 864, 864, 866, 866, 967, 967, 968, 968, 969, 969, 970, 970, 989, 989, 989, 989, 991, 991, 992, 992, 1105, 1105, 1107, 1107, 1107, 1107, 1110, 1110, 1120, 1120, 1123, 1123, 1124, 1124, 1131, 1131, 1201, 1201, 1202, 1202, 1204, 1204, 1207, 1207, 1255, 1255, 1255, 1255, 1255, 1255, 1256, 1256, 1305, 1305, 1305, 1305, 1305, 1305, 1307, 1307, 1335, 1335, 1337, 1337, 1337, 1337, 1340, 1340, 1495, 1495, 1495, 1495, 1496, 1496, 1498, 1498, 1511, 1511, 1511, 1511, 1512, 1512, 1516, 1516, 3217, 3217, 3217, 3217, 3218, 3218, 3218, 3218, 3236, 3236, 3236, 3236, 3236, 3236, 3236, 3236, 3260, 3260, 3261, 3261, 3261, 3261, 3261, 3261]}, "dispersion_cm-1": {"(ζ, 0, 0)": {"ζ = 0": [0, 0, 0, 37, 37, 46, 46, 52, 56, 56, 70, 79, 88, 89, 89, 89, 96, 100, 102, 102, "…", 3236, 3236, 3236, 3261, 3261, 3261, 3261, 3261, 3261, 3261, 3261], "ζ = 1/4*": [13, 16, 27, 34, 41, 43, 49, 50, 55, 61, 71, 79, 86, 89, 94, "…", 3236, 3236, 3236, 3260, 3260, 3261, 3261, 3261, 3261, 3261, 3261], "ζ = 1/2": [24, 24, 30, 30, 40, 40, 49, 49, 61, 61, 81, 81, 89, 89, 92, 92, 101, 101, 104, 104, 105, 105, 115, 115, 128, 128, 135, 135, 144, 144, "…", 3236, 3236, 3236, 3236, 3261, 3261, 3261, 3261, 3261, 3261, 3261, 3261]}, "(ζ, ζ, 0)": {"ζ = 0": [0, 0, 0, 37, 37, 46, 46, 52, 56, 56, 70, 79, 88, 89, 89, 89, 96, 100, 102, 102, "…", 3236, 3236, 3236, 3261, 3261, 3261, 3261, 3261, 3261, 3261, 3261], "ζ = 1/4*": [21, 23, 32, 37, 42, 43, 50, 51, 58, 68, 70, 78, 86, 88, 93, "…", 3260, 3260, 3261, 3261, 3261, 3261, 3261, 3261], "ζ = 1/2": [29, 29, 36, 36, 44, 44, 53, 53, 71, 71, 80, 80, 88, 88, 90, 90, 101, 101, 111, 111, 111, 111, 118, 118, 131, 131, 132, 132, 133, 133, 149, 149, "…", 3236, 3236, 3236, 3236, 3236, 3236, 3260, 3260, 3261, 3261, 3261, 3261, 3261, 3261]}, "(0, 0, ζ)": {"ζ = 0": [0, 0, 0, 37, 37, 46, 46, 52, 56, 56, 70, 81, 88, 89, 89, 89, 98, 100, 102, 102, 103, 106, "…", 3236, 3260, 3260, 3260, 3260, 3261, 3261, 3261, 3262], "ζ = 1/4*": [28, 28, 38, 38, 45, 45, 45, 54, 54, 61, 66, 86, 86, 86, 87, 89, 94, 95, 98, 98, 99, "…", 3236, 3260, 3260, 3260, 3260, 3261, 3261, 3261, 3261], "ζ = 1/2": [39, 39, 42, 42, 49, 49, 50, 50, 64, 64, 80, 80, 82, 82, 83, 83, 93, 93, 94, 94, 110, 110, 121, 121, 123, 123, 136, 136, 152, 152, "…", 3236, 3236, 3260, 3260, 3260, 3260, 3261, 3261, 3261, 3261]}}, "density_of_states": {"bin_width_cm-1": 200, "percent_of_modes": [21, 11, 0, 11, 15, 8, 15, 8, 0, 0, 0, 0, 0, 0, 0, 0, 11]}, "mean_frequency_cm-1": 1036, "mean_frequency_by_element_cm-1": {"Ag": 118, "Zn": 200, "C": 856, "N": 733, "H": 1639}, "debye_temperature_of_the_mean_frequency_K": 1987, "widest_gap_cm-1": 1701, "branch_groups": [{"branches": 52, "range_cm-1": [0, 232], "kinetic_energy_percent": {"C": 38, "N": 29, "Ag": 20}}, {"branches": 6, "range_cm-1": [239, 259], "kinetic_energy_percent": {"C": 33, "N": 29, "Zn": 22}}, {"branches": 4, "range_cm-1": [282, 318], "kinetic_energy_percent": {"C": 42, "N": 27, "Zn": 25}}, {"branches": 4, "range_cm-1": [336, 348], "kinetic_energy_percent": {"C": 38, "Ag": 25, "N": 22}}, {"branches": 8, "range_cm-1": [658, 663], "kinetic_energy_percent": {"C": 51, "N": 31, "H": 18}}, {"branches": 8, "range_cm-1": [679, 687], "kinetic_energy_percent": {"N": 48, "C": 31, "H": 21}}, {"branches": 8, "range_cm-1": [776, 794], "kinetic_energy_percent": {"H": 79, "C": 21}}, {"branches": 8, "range_cm-1": [817, 830], "kinetic_energy_percent": {"H": 73, "C": 24}}, {"branches": 8, "range_cm-1": [858, 869], "kinetic_energy_percent": {"H": 75, "C": 25}}, {"branches": 8, "range_cm-1": [967, 972], "kinetic_energy_percent": {"C": 58, "N": 36}}, {"branches": 8, "range_cm-1": [987, 993], "kinetic_energy_percent": {"N": 41, "C": 41, "H": 18}}, {"branches": 16, "range_cm-1": [1099, 1131], "kinetic_energy_percent": {"H": 65, "C": 25, "N": 10}}, {"branches": 8, "range_cm-1": [1200, 1207], "kinetic_energy_percent": {"N": 58, "C": 38}}, {"branches": 8, "range_cm-1": [1253, 1260], "kinetic_energy_percent": {"H": 68, "N": 29}}, {"branches": 8, "range_cm-1": [1304, 1308], "kinetic_energy_percent": {"N": 49, "C": 46}}, {"branches": 8, "range_cm-1": [1335, 1340], "kinetic_energy_percent": {"C": 54, "H": 24, "N": 21}}, {"branches": 16, "range_cm-1": [1493, 1516], "kinetic_energy_percent": {"C": 62, "H": 23, "N": 15}}, {"branches": 8, "range_cm-1": [3217, 3218], "kinetic_energy_percent": {"H": 91}}, {"branches": 8, "range_cm-1": [3236, 3236], "kinetic_energy_percent": {"H": 92}}, {"branches": 8, "range_cm-1": [3260, 3262], "kinetic_energy_percent": {"H": 91}}], "zero_point_energy_meV_per_atom": 192.6, "vibrational_free_energy_meV_per_atom": {"50 K": 192, "100 K": 191, "200 K": 184, "298 K": 174, "600 K": 121, "1000 K": 13}, "vibrational_entropy_J_per_K_mol_atoms": {"50 K": 1.6, "100 K": 4.2, "200 K": 8.5, "298 K": 12.0, "600 K": 21.2, "1000 K": 30.5}, "isochoric_heat_capacity_J_per_K_mol_atoms": {"50 K": 2.6, "100 K": 5.0, "200 K": 7.6, "298 K": 10.1, "600 K": 16.3, "1000 K": 20.0}, "isochoric_specific_heat_at_298_K_J_per_g_K": 0.643, "mean_on_site_force_constant_N_per_m": {"Ag": 154, "Zn": 204, "C": 822, "N": 641, "H": 231}, "rms_displacement_along_one_axis_at_298_K_Å": {"Ag": 0.143, "Zn": 0.121, "C": 0.146, "N": 0.141, "H": 0.215}, "rms_displacement_along_one_axis_at_0_K_Å": {"Ag": 0.048, "Zn": 0.046, "C": 0.068, "N": 0.065, "H": 0.142}, "rms_displacement_by_axis_at_298_K_Å": {"Ag": {"c": 0.135, "perpendicular to c": 0.147}, "Zn": {"c": 0.133, "perpendicular to c": 0.114}, "C": {"c": 0.148, "perpendicular to c": 0.145}, "N": {"c": 0.146, "perpendicular to c": 0.138}, "H": {"c": 0.223, "perpendicular to c": 0.211}}}, "ground_state": {"method": "r²SCAN+rVV10", "program": "dft", "energy_above_hull_meV_per_atom": 181, "magnetic_order": "none"}, "notes_on_the_results": {"notes": ["The zone's boundary is listed only where a wave doubles the cell. The softest mode there has 40% of its kinetic energy on Ag, 25% on C, 19% on N and 13% on Zn, and moves the atoms mostly perpendicular to c. H moves furthest.", "The remaining notes are on the crystal's structure and ground state.", "The crystal's relaxation moved far from the starting structure.", "Its volume ends 6% smaller than in the measured structure from which it began."]}, "run_times": {"this_property": ["r²SCAN+rVV10 single point, 242 runs: from 9 s (70 atoms, 16 k-points) to 64 s (140 atoms, 8 k-points) on 16 vCPUs, summing to 2.2 h.", "r²SCAN DFPT permittivity and Born charges with their ground state (70 atoms, 12 k-points, further k-points of its own for the field's response): 46 s on 16 vCPUs (Intel Xeon).", "phonopy, phonon spectrum and thermal properties from given force constants (70 atoms): 26 s on 4 vCPUs (Intel Xeon).", "phonopy, phonon density of states from given force constants (70 atoms): 3 s on 4 vCPUs (Intel Xeon).", "phonopy, phonon dispersion from given force constants (70 atoms): 5 s on 4 vCPUs (Intel Xeon).", "Together these used 36 vCPU-hours."]}}